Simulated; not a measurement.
{"formula": "Sc3IrO6", "space_group": "R-3", "property": "elastic stiffness", "method": {"name": "r²SCAN, from the stresses under strains of about 1% with the atoms relaxed, at 0 K", "program": "dft", "known_error": "In our tests of r²SCAN on semiconductors and insulators without moments, the bulk modulus was typically 6% from the measured one (167 crystals), and the shear modulus 4%, mostly too high (57)."}, "notes": ["The constants are the independent ones, in Voigt's notation, with x along a and y in the plane of a and b.", "The first three moduli are a polycrystal's, as Hill's means of Reuss's and Voigt's bounds, and they give the sound speeds and the Debye temperature. The hydrostatic bulk modulus is a single crystal's, in the limit of zero pressure. The minimum conductivity is Cahill's estimate of what vibrations alone would carry in the same solid fully disordered, at high temperature, and isn't the crystal's.", "An elastically stable crystal can still have unstable vibrations.", "The values leave out spin–orbit coupling.", "The remaining notes are on the crystal's structure and ground state.", "In our tests on compounds of Rh, Ir, Pd, Pt or Au with oxygen or a halogen, the gap in r²SCAN was typically 30 to 50% narrower than HSE06's, which may itself be too wide.", "With spin–orbit coupling a gap in r²SCAN is usually too narrow, so it needn't be nearer the real one than the gap without."], "values": {"bulk_modulus_GPa": 197, "shear_modulus_GPa": 64.3, "young_modulus_GPa": 174, "poisson_ratio": 0.35, "elastically_stable": true, "elastic_constants_GPa": {"C11": 285, "C12": 140, "C13": 166, "C33": 261, "C44": 67.1, "C14": -1.4, "C15": -5.6}, "density_g_per_cm3": 5.99, "hydrostatic_bulk_modulus_GPa": 197, "bulk_modulus_bounds_GPa": [197, 197], "shear_modulus_bounds_GPa": [63.4, 65.3], "universal_anisotropy_index": 0.16, "bulk_over_shear_modulus": 3.06, "young_moduli_along_x_y_z_GPa": [173, 173, 132], "linear_compressibilities_along_x_y_z_per_TPa": [1.69, 1.69, 1.68], "longitudinal_sound_speed_km_per_s": 6.87, "transverse_sound_speed_km_per_s": 3.28, "mean_sound_speed_km_per_s": 3.69, "debye_temperature_K": 483, "minimum_lattice_thermal_conductivity_W_per_m_K": 1.4}, "structure": {"cell": {"a": 8.851, "c": 10.367}, "sites": [["Sc", "18f", 0.0425, 0.2665, 0.2057], ["Ir", "3a", 0, 0, 0], ["Ir", "3b", 0, 0, 0.5], ["O", "18f", 0.0212, 0.2148, 0.4011], ["O", "18f", 0.0275, 0.1861, 0.8694]], "relaxed_in": "r²SCAN", "starting_structure": "a calculated one from the Alexandria database"}, "ground_state": {"method": "r²SCAN", "program": "dft", "energy_above_hull_meV_per_atom": 74, "magnetic_order": "none"}, "run_times": {"this_property": ["r²SCAN relaxation in a fixed cell for the elastic constants, 5 runs (20 atoms, 81 k-points): from 6 s (1 step) to 29 s (4 steps) on 16 vCPUs (AMD EPYC), summing to 86 s."]}}